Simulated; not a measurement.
{"formula": "CoNi14Pt", "space_group": "Amm2", "property": "magnetic ground state among collinear orders", "method": {"name": "r²SCAN", "program": "dft", "known_error": "On metals of V to Ni other than oxides and halides in our tests, it told rightly whether a magnet has a net moment or is an antiferromagnet in 82 of 96, made strong magnets' net moments 14% too large on average, and gave moments to 13 of 22 that have no magnetic order. Its competing phases and elements may have used any of our builds. Put on one zero, their energies agreed within 0.13 meV per atom in nine of ten, but about one magnetic run in fifty ended in another state."}, "notes": ["The moments are spins alone, and a site's is that within a sphere whose radius is about 0.4 of its atom's shortest bond.", "A label such as Ni1 counts that element's sites, in the structure's order.", "The values with spin–orbit coupling rest on a further run, with no atom moved and the spins started along c. All the others leave it out.", "Moments that are too large can reverse the polarisation's sign, as they do in iron.", "r²SCAN puts the magnetic metals Cr, Fe and Co too low in energy beside many of their compounds, so one that has been made can seem unstable, most of all where that element is among its competing phases.", "In our tests r²SCAN made most magnetic metals' net moments too large, a few by over half. A weak moment can be several times too large, and even a large one may not be real."], "caution": "Some of these results are doubtful; see the notes after them.", "structure": {"cell": {"a": 8.139, "b": 4.977, "c": 8.636}, "sites": [["Co", "2a", 0, 0, 0], ["Ni", "2b", 0.5, 0, 0.1667], ["Ni", "2b", 0.5, 0, 0.6676], ["Ni", "4c", 0.2503, 0, 0.8333], ["Ni", "4c", 0.256, 0, 0.3308], ["Ni", "4d", 0, 0.2496, 0.2485], ["Ni", "4e", 0.5, 0.2491, 0.9165], ["Ni", "8f", 0.2547, 0.2454, 0.0838], ["Pt", "2a", 0, 0, 0.4986]], "relaxed_in": "r²SCAN", "starting_structure": "a calculated one from the Alexandria database"}, "values": {"magnetic_order": "ferromagnetic", "kind_of_order_is_decided_in_this_method": true, "net_moment_μB_per_formula_unit": 12.51, "magnetisation_T": 0.83, "site_moments_μB": {"Co": 2.04, "Ni1": 0.78, "Ni2": 0.76, "Ni3": 0.85, "Ni4": 0.82, "Ni5": 0.77, "Ni6": 0.8, "Ni7": 0.81, "Pt": 0.36}, "spin_polarisation_at_fermi_level_percent": -75, "with_spin_orbit": {"sizes_of_spin_moments_μB": {"Co": 2.05, "Ni": {"from": 0.77, "to": 0.88}, "Pt": 0.38}, "net_spin_moment_μB_per_formula_unit": 12.82}, "without_it_on_the_same_k_points": {"sizes_of_spin_moments_μB": {"Co": 2.06, "Ni": {"from": 0.78, "to": 0.88}, "Pt": 0.38}, "net_spin_moment_μB_per_formula_unit": 12.88}, "list_of_orders": [{"order": "parallel spins", "energy_meV_per_magnetic_atom": 0}, {"order": "spins opposed in none of the Ni1–Ni4 pairs at 2.44 Å, none of the Ni4–Ni6 pairs at 2.46 Å, none of the Ni6–Ni7 pairs at 2.46 Å and all of the Co–Ni5 pairs at 2.48 Å", "energy_meV_per_magnetic_atom": 48}, {"order": "spins opposed in none of the Ni1–Ni4 pairs at 2.44 Å, half of the Ni4–Ni6 pairs at 2.46 Å, none of the Ni6–Ni7 pairs at 2.46 Å and none of the Co–Ni5 pairs at 2.48 Å", "energy_meV_per_magnetic_atom": 62}, {"order": "spins opposed in all of the Ni1–Ni4 pairs at 2.44 Å, none of the Ni4–Ni6 pairs at 2.46 Å, none of the Ni6–Ni7 pairs at 2.46 Å and all of the Co–Ni5 pairs at 2.48 Å", "energy_meV_per_magnetic_atom": 67}]}, "ground_state": {"method": "r²SCAN", "program": "dft", "energy_above_hull_meV_per_atom": 29}, "notes_on_the_results": {"notes": ["By their coarse meshes of k-points, the list's energies can be several meV off.", "The polarisation is averaged over about 0.1 eV, and is negative since it favours the minority spin.", "This is the lowest state found from 55 collinear starts. The list's distances and energies, per Co or Ni atom, are from rougher runs with fewer k-points, on the structure relaxed from parallel spins. With the two compared states relaxed and with the full k-points, the best other state lies 47 meV per Co or Ni atom higher. The list leaves out further states, from +68 up."]}}